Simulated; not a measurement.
{"formula": "Ru3IrO8", "space_group": "Immm", "property": "orbital make-up of the electronic states", "method": {"name": "r²SCAN, with Löwdin's projections of the states", "program": "our DFT code", "known_error": "In our tests on 61 crystals, our DFT code and VASP agreed within 0.05 eV on a centre and 1 point on a share nine times in ten, but another choice of orbitals often changes a share by 10 to 60% of itself, and typically moves a centre by 0.1 eV, or by 0.3 for an early metal's d and 0.7 for a metal's p."}, "notes": ["Our DFT code projects the states on free atoms' orbitals, made orthogonal by Löwdin's method, and our own script averages over energy, so counts and shares are approximate.", "A shell's centre is the mean energy of the middle 80% of its filled states, over all its element's atoms, and its marks are the means around their 10% and 90% points. Its count includes its share of the bonds, so a formally empty shell has one too.", "What a shell has below the lowest energy that is counted, as in the 2s bands of N, O and F, is left out, so its count can be short.", "Energies are from the Fermi level, and states are counted down to −12 eV. A shell may have gaps between its marks, so its centre is a mean and needn't be a level. Weight in a distant band can pull a mark far out, and the centre too.", "Densities of states are of both spins, and are converged to about 5%, except beside narrow peaks and in dips. Those at the Fermi level are averaged over about 0.1 eV, so beside a steep edge they take in its tail.", "The rest of the states lies in shells that aren't named, such as most elements' outer s, or in no orbital, as between the atoms. Most metals' empty p shells aren't projected on, so their neighbours' counts and shares take in part of that weight.", "These states are calculated without spin–orbit coupling, which would split Ir 5d.", "The remaining notes are on the crystal's structure and ground state.", "Without a U, r²SCAN can turn an insulating oxide or halide with moments into a metal.", "The magnetic orders were compared without spin–orbit coupling, which is strong on Ru, and can change which is lowest.", "r²SCAN can give a metal moments that are too large, or that the real one lacks, and can choose the wrong order."], "structure": {"cell": {"a": 6.259, "b": 6.347, "c": 6.341}, "sites": [["Ru", "2a", 0, 0, 0], ["Ru", "4f", 0.2507, 0.5, 0], ["Ir", "2b", 0, 0.5, 0.5], ["O", "4i", 0, 0, 0.3058], ["O", "4j", 0.5, 0, 0.3061], ["O", "8n", 0.2496, 0.1941, 0]], "relaxed_in": "r²SCAN", "starting_structure": "an ordered model of a disordered alloy, made by putting other elements into a structure from the Materials Project or the Crystallography Open Database and relaxing it with the learned potential PET-OMat"}, "values": {"filled_shells": {"Ru 4d": {"electrons_per_atom": 6.0, "centre_eV": -3.17, "lower_mark_eV": -7.5, "upper_mark_eV": -0.5}, "Ir 5d": {"electrons_per_atom": 6.6, "centre_eV": -3.74, "lower_mark_eV": -7.8, "upper_mark_eV": -0.8}, "O 2p": {"electrons_per_atom": 4.8, "centre_eV": -5.07, "lower_mark_eV": -7.7, "upper_mark_eV": -1.9}}, "states_at_the_fermi_level_per_eV_per_atom": 0.39, "mean_states_per_eV_per_atom_in_ranges_from_the_fermi_level": {"−1.5 to 0 eV": 0.78, "−0.3 to 0 eV": 0.45, "0 to 0.3 eV": 0.31, "0 to 1.5 eV": 0.38}, "shares_at_the_fermi_level_percent": {"Ru 4d": 50, "O 2p": 35, "Ir 5d": 13, "the rest": 2}, "states_at_the_fermi_level_per_eV_per_atom_of_its_element": {"Ru 4d": 0.78, "Ir 5d": 0.61, "O 2p": 0.2}}, "ground_state": {"method": "r²SCAN", "program": "our DFT code", "energy_above_hull_meV_per_atom": 0, "magnetic_order": "ferrimagnetic"}, "notes_on_the_results": {"notes": ["Within 1.5 eV of the Fermi level the density of states, per eV and atom and averaged over about 0.1 eV, is highest (1.05) at −1.05 eV. It stays above half of that from −1.73 to −0.28 eV. Within 1.5 eV of the Fermi level it is lowest (0.089) at the upper end of that range."]}, "run_times": {"this_property": ["Our DFT code, r²SCAN single point with density of states (12 atoms, 8×8×8 k-mesh, 15×15×15 k-mesh for the density of states, spin-polarised): 69 s on 16 vCPUs (AMD EPYC)."]}}